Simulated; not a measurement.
{"formula": "ZnInPS", "space_group": "R3m", "property": "point defect", "of": {"defect": "N on S's site"}, "method": {"name": "HSE06 supercell at one k-point, with the atoms held where r²SCAN left them after a search in PBEsol, and corrected for its size", "program": "VASP 6.6.1, with our DFT code for the band gap and the permittivities, and pydefect 0.10.1 for the correction"}, "notes": ["Charges from +1 to −1 were calculated, in a supercell of 48 atoms whose images lie 10.6 Å apart. There, at one mean-value k-point, away from Γ, VASP relaxed ten defect structures with PBEsol, and then, with r²SCAN, the best at each charge that the defect held. A relaxation stops, often at its first step in the second functional, once it is predicted to gain under 4 meV more in the first or 8 meV in the second, and that gain is counted. One that runs out of steps may have up to 50 meV left. The size correction (after Kumagai and Oba) uses a static permittivity of 10.3 to 11.5 by axis.", "Only the nearest neighbours are listed, so longer bonds may be left out.", "A shallow level's depth isn't the hybrid's own, since the model takes its mass and permittivity from the study in r²SCAN.", "The remaining notes are on the crystal's structure and ground state.", "The gap in r²SCAN is typically 20 to 30% too narrow, by our tests."], "caution": "Some of these results are doubtful; see the notes after them.", "values": {"host_band_gap_eV": 1.69, "stable_charges": [0, -1], "transition_levels": [{"charges": "0/-1", "above_valence_band_eV": 0.05, "below_conduction_band_eV": 1.64, "kind": "shallow acceptor"}]}, "structure": {"cell": {"a": 4.033, "c": 19.538}, "sites": [["Zn", "3a", 0, 0, 0], ["In", "3a", 0, 0, 0.4977], ["P", "3a", 0, 0, 0.1196], ["S", "3a", 0, 0, 0.6279]], "relaxed_in": "r²SCAN", "starting_structure": "a calculated one from the Alexandria database"}, "ground_state": {"method": "r²SCAN", "program": "our DFT code", "energy_above_hull_meV_per_atom": 67, "magnetic_order": "none"}, "notes_on_the_results": {"notes": ["VASP then ran HSE06 on two of the defect's structures and on the perfect cell, with the atoms held. Those are the states that were stable in r²SCAN or might become so, and the hybrid hasn't tested any other charge. The valence-band top is the perfect cell's highest level, moved by r²SCAN's step from its k-point to the true top, and the gap of 1.7 eV is HSE06's by our DFT code.", "As the Fermi level rises through the gap, the defect's charge goes from 0 to −1. (0/−1) is shallow: no deeper state of its hole was found, and a hydrogen-like model with a calculated band mass of 0.48 free-electron masses binds it by roughly 0.054 eV. No positive state was found to be stable in the gap.", "Counting from the valence-band top, the study from r²SCAN's energies, in the same gap, has (0/−1) shallow, about 0.054 eV from the valence-band top by a hydrogen-like model.", "At a charge of −1, it has 3 Zn at 2.02 Å and 1 In at 2.18 Å, where S had 3 Zn at 2.45 Å and 1 In at 2.54 Å.", "In HSE06 some of the charge is in a band at a charge of 0, so that state is left out.", "These further numbers aren't settled. A state at a charge of 0 isn't counted, since some of the charge is in a band. If it is counted, then by HSE06's own states, at 0 and −1, (0/−1) lies 0.03 eV above the valence-band top. The energy of so spread a hole depends on the cell. At its one k-point, the perfect crystal's highest filled level lies 0.30 eV below the valence-band top, and the hole gains up to 0.12 eV by exchange with itself."], "on_the_method": {"known_error": "Only two deep acceptors' levels were checked, which were 0.06 and 0.13 eV deeper than measured."}}, "run_times": {"this_property": ["Our DFT code, r²SCAN single point (4 atoms, 108 k-points): 3 s on 4 vCPUs (AMD EPYC).", "Our DFT code, HSE06 single point (4 atoms, 196 k-points): 11 s on 16 vCPUs (AMD EPYC).", "Our DFT code, r²SCAN single point with band energies (4 atoms, 196 k-points, bands at 4 k-points): 3 s on 4 vCPUs (AMD EPYC).", "Our DFT code, r²SCAN DFPT Γ-point phonons, permittivity and Born charges with their ground state (4 atoms, 256 k-points, 864-point k-mesh for the density and further k-points of its own for the field's response): 21 s on 16 vCPUs (AMD EPYC).", "pydefect, finite-size charge corrections, 10 runs: 1 to 4 s each on 4 vCPUs (AMD EPYC), summing to 24 s.", "Its runs, timed or not, include those on the perfect crystal, and the semilocal search for the defect's structures."]}}